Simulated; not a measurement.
{"material": "amorphous SiO₂/largely crystalline HfO₂ with an oxide layer of 50% Sm and 50% Ti", "family": "dipole layers between amorphous silica and largely crystalline hafnia", "design": {"dopant": "Ti", "codopant": "Sm", "share": 50}, "added_cations_1e14_per_cm2": {"Sm": 3.63, "Ti": 3.63}, "method": "Learned potentials made this structure. NEP89 quenched the two films, and PET-MAD relaxed them, and then, with every mass set to 25 u, melted the middle of the stack at 5000 K, held it at 3200 K for 4.5 ps, cooled it to 1400 K in 9 ps and then to 100 K, and relaxed it. r²SCAN in our DFT code at 500 eV (PAW, Γ point, dipole correction) then relaxed it for up to 12 steps, towards 0.12 eV/Å. Atoms tagged 0 stayed where the potentials put them, and those tagged 2 moved as one body. The undoped stacks' and crystalline oxides' values were calculated beforehand in our DFT code, with the same PAW files. A threshold shift is the vacuum step of a blank, which is the same stack with a layer of HfO₂, less this stack's. The learned potential is poor for open 4f shells, so it melted Y in place of Sm, and only the DFT relaxation tells the two apart. There Sm is trivalent, with its 4f electrons held in the core, so their levels are left out of the gap.", "check_against_measurements": "This method missed its check: for six elements, differences between mean shifts were 0.32 V off, where 0.25 was allowed and predicting no change gives 0.44. That supports a large change's direction, and not its size. The other quantities are unchecked. No measured shift was compared for Sm. Measured with Ti alone, in other stacks: about +0.25 V for 1 nm of its oxide (Maeng et al., Applied Physics Letters 96, 082905, 2010).", "limits": "There is no silicon channel, gate metal or fixed charge, and the layer was put at the interface by hand. The potentials have no explicit long-range electrostatics. PET-MAD's energies favour large dipoles more than r²SCAN's do, so it probably exaggerates differences between layers. The slab's free faces can set its gap. The melt's height is fixed by an assumed volume for each oxide, which the added thickness mostly repeats.", "note": "This is one small glass. Its step scatters from glass to glass by 0.6 to 1.2 V, depending on the layer, so only the mean of many is a prediction. A state's shares are as our DFT code divides it among the atoms, and another division would give other shares.", "caution": "Some of these results are doubtful; see the notes after them.", "zero_of_the_shifts": "The blank only adds HfO₂ to HfO₂, which should shift nothing, yet its vacuum step lies 0.26 ± 0.05 V from that of the stack with no layer, for an unknown cause. So the zero of these shifts is unsure by about that much, and those from the blank were mostly more negative than the measured ones. This layer's mean shift is negative from the blank and positive from the stack with no layer, so the calculation doesn't show which way it moves a threshold.", "threshold_shift_of_all_cells_V": {"mean": -0.202, "standard_error": 0.065, "cells": 126, "mean_from_the_stack_with_no_layer": 0.062}, "r2SCAN": {"vacuum_step_hafnia_less_silica_eV": 0.182, "slab_gap_eV": 2.975, "highest_filled_state_shares": {"O": 0.96, "Si": 0.0, "Hf": 0.04, "Ti": 0.0, "Sm": 0.0}, "lowest_empty_state_shares": {"O": 0.21, "Si": 0.0, "Hf": 0.03, "Ti": 0.76, "Sm": 0.0}, "threshold_shift_V": -1.148, "largest_force_left_eV_per_angstrom": 0.105, "dopants": {"Sm": {"effective_coordination_number": 5.42, "oxygen_bond_angstrom": 2.335, "share_of_its_oxygens_on_Si": 0.37, "share_of_its_oxygens_on_Hf": 0.68}, "Ti": {"effective_coordination_number": 4.21, "oxygen_bond_angstrom": 1.864, "share_of_its_oxygens_on_Si": 0.12, "share_of_its_oxygens_on_Hf": 0.75}}, "Si_O_Si_bridges": 40, "oxygens_on_one_Si": 16, "O_O_bonds": 0}, "HSE06_on_that_structure": {"vacuum_step_hafnia_less_silica_eV": 0.169, "slab_gap_eV": 4.198}, "structure_from_the_learned_potentials": {"cell_angstrom": [10.5, 10.5, 29.0], "elements": "O Si Si Si O O O Si O O O O O O O Si O O Si Si O O Si O O Si O O Si O Si O Si O Si O O O Si O O O O O Si Si O O O Si O O O O Si O O Si O O O O O Si O Si O Si Si Si O O O O Hf O O O Hf Hf O Hf O Hf Hf O O Hf O O O O Hf O O O O Hf Hf O O O Hf O O Hf O O O O Hf O Hf Hf O O Hf Hf Hf O O O O O O O O O Hf O O Hf Hf Hf Hf O O O O Hf O O O O O O Ti O O Ti O Sm O O O O O O O O Sm Sm O Ti Ti Sm", "tags": "0001010110010101001110110111000101111000000100001001010101111010110001011212121111122222121211121222222211212221121212112122121111212212112221111111111111111111111111", "positions_angstrom": [[7.743, 0.365, 5.51], [9.655, 6.299, 8.129], [7.18, 1.645, 6.385], [9.704, 7.239, 10.919], [1.966, 5.513, 5.712], [1.455, 2.425, 10.908], [10.245, 7.582, 7.343], [1.481, 9.048, 10.083], [1.1, 10.456, 10.777], [6.762, 8.245, 5.315], [7.498, 1.3, 7.963], [10.491, 8.366, 10.022], [8.402, 5.485, 7.478], [5.658, 1.119, 11.547], [0.429, 5.288, 8.05], [8.8, 2.17, 11.732], [3.124, 0.401, 6.736], [3.268, 7.054, 7.474], [1.71, 7.769, 15.038], [2.23, 2.54, 12.309], [5.406, 4.388, 10.979], [9.973, 4.476, 5.758], [3.788, 4.519, 10.909], [3.688, 3.103, 11.86], [5.882, 6.712, 7.303], [0.217, 3.479, 13.898], [6.584, 9.414, 12.839], [7.17, 10.011, 10.101], [1.796, 0.036, 7.606], [5.55, 1.588, 6.185], [4.544, 6.226, 8.061], [2.366, 8.116, 11.061], [3.195, 3.532, 8.153], [9.057, 6.373, 9.641], [2.466, 3.735, 17.615], [9.864, 2.625, 12.833], [7.613, 3.265, 11.698], [1.057, 1.199, 8.501], [6.973, 10.341, 8.512], [4.412, 6.795, 5.176], [4.245, 4.676, 7.678], [9.366, 8.758, 5.324], [4.045, 2.17, 8.261], [2.891, 4.133, 9.629], [7.913, 9.271, 5.904], [8.308, 4.665, 6.081], [7.144, 5.593, 5.277], [2.264, 9.379, 8.652], [2.326, 1.25, 13.239], [2.872, 6.86, 5.896], [5.365, 10.351, 8.154], [4.863, 6.462, 9.601], [7.734, 9.245, 7.553], [3.032, 5.673, 11.722], [6.051, 6.814, 5.691], [9.564, 1.757, 10.333], [7.751, 3.126, 6.055], [6.81, 0.004, 11.656], [0.415, 6.449, 11.679], [2.06, 7.203, 13.573], [8.359, 7.422, 11.756], [1.903, 3.441, 7.141], [10.127, 4.868, 14.354], [0.908, 4.65, 6.618], [1.628, 3.77, 13.17], [1.969, 6.84, 12.001], [0.64, 10.018, 6.635], [0.274, 8.526, 6.144], [4.538, 0.976, 7.303], [0.628, 1.337, 10.079], [1.712, 7.989, 5.506], [8.156, 0.763, 12.319], [8.31, 2.301, 18.414], [2.206, 5.767, 22.003], [7.293, 4.053, 18.174], [10.18, 2.272, 21.796], [5.781, 6.694, 12.429], [2.207, 9.267, 22.006], [7.154, 0.476, 18.252], [4.623, 2.322, 19.75], [1.873, 9.395, 15.077], [7.115, 7.429, 18.515], [0.866, 3.655, 17.547], [3.673, 9.266, 23.403], [6.337, 0.523, 22.301], [7.452, 2.274, 22.004], [4.925, 5.772, 21.819], [6.337, 7.521, 22.302], [8.06, 5.772, 18.804], [4.968, 0.52, 23.776], [8.182, 9.11, 19.206], [7.783, 4.023, 23.82], [10.12, 9.194, 19.68], [8.905, 4.275, 16.766], [8.325, 7.71, 16.767], [7.45, 9.272, 22.006], [3.574, 0.516, 19.966], [3.673, 2.266, 23.403], [8.93, 2.271, 23.384], [10.222, 7.521, 23.751], [7.782, 0.524, 23.819], [10.178, 5.77, 21.796], [3.672, 5.766, 23.401], [4.924, 9.272, 21.82], [3.616, 3.975, 20.251], [5.204, 2.477, 15.759], [2.525, 7.516, 23.82], [0.862, 0.311, 19.891], [2.525, 4.016, 23.819], [4.968, 7.518, 23.776], [1.093, 0.516, 22.284], [3.065, 9.444, 18.073], [9.126, 5.933, 15.647], [1.093, 4.016, 22.281], [6.172, 0.533, 20.088], [2.524, 0.516, 23.824], [9.863, 2.337, 16.97], [8.93, 5.77, 23.384], [5.743, 2.895, 12.499], [9.022, 9.741, 14.845], [10.223, 4.018, 23.752], [0.736, 7.635, 20.118], [10.22, 0.521, 23.752], [4.968, 4.02, 23.777], [6.548, 0.182, 16.175], [4.926, 2.273, 21.82], [9.083, 0.177, 17.387], [1.118, 0.971, 17.088], [4.566, 9.207, 19.764], [6.107, 4.017, 19.902], [2.208, 2.265, 22.005], [4.516, 5.645, 19.727], [1.092, 7.517, 22.281], [8.929, 9.27, 23.384], [1.944, 0.869, 15.159], [7.452, 5.772, 22.004], [2.912, 5.234, 18.174], [6.026, 7.533, 20.213], [7.783, 7.521, 23.818], [6.337, 4.022, 22.302], [10.178, 9.271, 21.796], [2.926, 2.347, 18.438], [7.685, 6.347, 14.455], [5.032, 3.875, 14.208], [2.839, 7.216, 16.093], [3.818, 0.879, 15.762], [9.503, 9.077, 16.475], [6.159, 4.116, 16.528], [5.476, 6.253, 17.903], [2.169, 0.541, 18.618], [3.39, 3.618, 16.246], [4.684, 5.627, 15.771], [6.211, 1.681, 14.12], [5.672, 2.0, 17.928], [0.333, 8.758, 17.817], [0.186, 7.408, 15.553], [0.535, 2.429, 15.115], [8.529, 1.94, 15.441], [5.761, 9.207, 18.103], [5.416, 7.724, 15.005], [1.952, 7.303, 18.292], [6.728, 6.125, 10.637], [3.518, 7.45, 19.779], [7.699, 0.603, 14.727], [6.655, 7.628, 13.567], [4.575, 9.324, 16.232]]}, "structure_after_r2SCAN": {"cell_angstrom": [10.5, 10.5, 29.0], "elements": "O Si Si Si O O O Si O O O O O O O Si O O Si Si O O Si O O Si O O Si O Si O Si O Si O O O Si O O O O O Si Si O O O Si O O O O Si O O Si O O O O O Si O Si O Si Si Si O O O O Hf O O O Hf Hf O Hf O Hf Hf O O Hf O O O O Hf O O O O Hf Hf O O O Hf O O Hf O O O O Hf O Hf Hf O O Hf Hf Hf O O O O O O O O O Hf O O Hf Hf Hf Hf O O O O Hf O O O O O O Ti O O Ti O Sm O O O O O O O O Sm Sm O Ti Ti Sm", "tags": "0001010110010101001110110111000101111000000100001001010101111010110001011212121111122222121211121222222211212221121212112122121111212212112221111111111111111111111111", "positions_angstrom": [[7.743, 0.365, 5.51], [9.655, 6.299, 8.129], [7.18, 1.645, 6.385], [9.879, 7.242, 10.95], [1.966, 5.513, 5.712], [1.668, 2.444, 10.812], [10.245, 7.582, 7.343], [1.543, 9.102, 10.108], [1.161, 10.5, 10.807], [6.762, 8.245, 5.315], [7.498, 1.3, 7.963], [10.565, 8.409, 10.048], [8.402, 5.485, 7.478], [5.82, 1.166, 11.49], [0.429, 5.288, 8.05], [8.958, 2.259, 11.699], [3.124, 0.401, 6.736], [3.268, 7.054, 7.474], [2.005, 7.942, 14.951], [2.467, 2.68, 12.185], [5.63, 4.372, 10.77], [9.973, 4.476, 5.758], [4.02, 4.721, 10.719], [3.901, 3.279, 11.742], [5.882, 6.712, 7.303], [0.429, 3.59, 13.789], [6.769, 9.394, 12.711], [7.253, 9.998, 10.065], [1.796, 0.036, 7.606], [5.55, 1.588, 6.185], [4.544, 6.226, 8.061], [2.497, 8.19, 11.018], [3.195, 3.532, 8.153], [9.174, 6.404, 9.664], [2.859, 3.806, 17.477], [10.04, 2.678, 12.794], [7.799, 3.372, 11.638], [1.057, 1.199, 8.501], [6.973, 10.341, 8.512], [4.412, 6.795, 5.176], [4.245, 4.676, 7.678], [9.366, 8.758, 5.324], [4.045, 2.17, 8.261], [2.939, 4.21, 9.602], [7.913, 9.271, 5.904], [8.308, 4.665, 6.081], [7.144, 5.593, 5.277], [2.264, 9.379, 8.652], [2.612, 1.417, 13.145], [2.872, 6.86, 5.896], [5.365, 10.351, 8.154], [4.75, 6.322, 9.64], [7.734, 9.245, 7.553], [3.267, 5.775, 11.68], [6.051, 6.814, 5.691], [9.704, 1.883, 10.292], [7.751, 3.126, 6.055], [6.966, 0.052, 11.622], [0.626, 6.449, 11.616], [2.265, 7.317, 13.497], [8.575, 7.417, 11.84], [1.903, 3.441, 7.141], [10.336, 4.988, 14.216], [0.908, 4.65, 6.618], [1.787, 3.905, 12.982], [2.168, 6.893, 11.954], [0.64, 10.018, 6.635], [0.274, 8.526, 6.144], [4.538, 0.976, 7.303], [0.736, 1.384, 10.087], [1.712, 7.989, 5.506], [8.338, 0.817, 12.219], [8.621, 2.478, 18.309], [2.584, 5.878, 21.914], [7.675, 4.296, 18.115], [10.557, 2.383, 21.707], [6.031, 6.602, 12.438], [2.585, 9.378, 21.916], [7.489, 0.64, 18.177], [4.962, 2.425, 19.679], [2.023, 9.572, 14.942], [7.549, 7.581, 18.459], [1.253, 3.835, 17.453], [4.05, 9.377, 23.314], [6.715, 0.634, 22.212], [7.83, 2.385, 21.915], [5.302, 5.883, 21.73], [6.715, 7.632, 22.212], [8.556, 5.963, 18.773], [5.345, 0.631, 23.687], [8.572, 9.284, 19.123], [8.161, 4.134, 23.731], [10.499, 9.327, 19.621], [9.295, 4.452, 16.718], [8.683, 7.878, 16.67], [7.827, 9.384, 21.917], [3.926, 0.621, 19.893], [4.05, 2.377, 23.314], [9.307, 2.382, 23.295], [10.599, 7.632, 23.662], [8.159, 0.635, 23.73], [10.556, 5.881, 21.707], [4.049, 5.877, 23.312], [5.302, 9.383, 21.731], [3.988, 4.119, 20.14], [5.585, 2.478, 15.697], [2.902, 7.627, 23.73], [1.225, 0.446, 19.82], [2.902, 4.127, 23.73], [5.346, 7.629, 23.687], [1.47, 0.627, 22.195], [3.411, 9.563, 18.009], [9.461, 6.068, 15.574], [1.47, 4.127, 22.192], [6.534, 0.643, 20.01], [2.902, 0.627, 23.735], [10.213, 2.514, 16.898], [9.307, 5.881, 23.294], [5.912, 2.971, 12.397], [9.323, 9.864, 14.731], [10.601, 4.129, 23.663], [1.09, 7.753, 20.032], [10.598, 0.632, 23.662], [5.346, 4.131, 23.688], [6.869, 0.429, 16.09], [5.303, 2.384, 21.731], [9.395, 0.348, 17.239], [1.464, 1.139, 17.006], [4.934, 9.318, 19.674], [6.495, 4.118, 19.822], [2.585, 2.376, 21.916], [4.942, 5.749, 19.634], [1.47, 7.628, 22.192], [9.306, 9.382, 23.295], [2.254, 1.036, 15.068], [7.829, 5.883, 21.915], [3.456, 5.295, 17.923], [6.41, 7.657, 20.121], [8.16, 7.632, 23.729], [6.715, 4.133, 22.213], [10.555, 9.382, 21.707], [3.259, 2.461, 18.387], [7.922, 6.366, 14.476], [5.346, 3.908, 14.118], [3.22, 7.471, 15.934], [4.139, 0.952, 15.584], [9.852, 9.253, 16.387], [6.549, 4.107, 16.457], [6.037, 6.261, 17.841], [2.522, 0.654, 18.538], [3.72, 3.563, 16.098], [5.084, 5.67, 15.663], [6.555, 1.757, 13.987], [5.923, 2.021, 17.857], [0.684, 8.973, 17.739], [0.556, 7.472, 15.561], [0.843, 2.606, 15.027], [8.875, 2.144, 15.352], [6.149, 9.314, 18.018], [5.804, 7.804, 14.886], [2.258, 7.344, 18.159], [6.899, 6.162, 10.542], [3.917, 7.534, 19.627], [8.067, 0.784, 14.661], [6.986, 7.63, 13.466], [4.905, 9.405, 16.119]]}, "notes_on_the_results": {"known_limit": "Where our DFT code holds a lanthanide's 4f shell in the core, it uses pslibrary's PAW files with an added f projector. That projector was set by agreement with VASP, so a repeat in VASP isn't wholly independent. "}, "run_times": ["melt and quench of 2 cells with the learned potential PET-MAD, 64 runs (166 atoms): 2,433 to 7,972 s each on 4 vCPUs (AMD EPYC, Intel Xeon).", "r²SCAN relaxation in our DFT code, 128 runs (166 atoms): 126 to 1,040 s each on 16 vCPUs (AMD EPYC, Intel Xeon).", "HSE06 single point in our DFT code, 4 runs (166 atoms): 474 to 921 s each on 16 vCPUs (AMD EPYC)."]}